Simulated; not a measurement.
{"formula": "RbK3F4", "space_group": "Cmmm", "property": "band gap", "method": {"name": "HSE06, without phonons or spin–orbit coupling, but for the values that name the coupling", "program": "dft"}, "notes": ["Coordinates of k are in the reciprocal axes of the conventional cell."], "values": {"band_gap_eV": 8.03, "gap_type": "indirect, but nearly direct", "valence_top_at": "zone-boundary point k = (0, 1, 0.5)", "conduction_bottom_at": "Γ", "least_direct_gap_eV": 8.04, "least_direct_gap_at": "Γ", "band_gap_with_spin_orbit_eV": 8.01}, "structure": {"cell": {"a": 7.645, "b": 10.805, "c": 3.817}, "sites": [["Rb", "2a", 0, 0, 0], ["K", "2b", 0.5, 0, 0], ["K", "4f", 0.25, 0.25, 0.5], ["F", "4h", 0.2601, 0, 0.5], ["F", "4i", 0, 0.2548, 0]], "relaxed_in": "r²SCAN", "starting_structure": "a calculated one from the Alexandria database"}, "ground_state": {"method": "r²SCAN", "program": "dft", "energy_above_hull_meV_per_atom": 7, "band_gap_eV": 6.7, "magnetic_order": "none"}, "notes_on_the_results": {"notes": ["The gap with spin–orbit coupling is HSE06's, less the 0.02 eV that the coupling takes from the gap in r²SCAN on this structure."], "on_the_method": {"known_error": "In our tests on 19 halides to which it gave over 6 eV, HSE06 was 2 eV narrower than the measured gap on average."}}, "run_times": {"this_property": ["HSE06 single point with band energies (8 atoms, 45 k-points, bands at 5 k-points): 8 s on 16 vCPUs (Intel Xeon).", "r²SCAN+SOC single point with band energies (8 atoms, 54 k-points, with a search for the band edges over many further k-points): 14 s on 16 vCPUs (Intel Xeon).", "Together these used 5.9 vCPU-minutes.", "Of these, the runs added for a study of the band edges with spin–orbit coupling (methods run: r²SCAN+SOC) used 3.7 vCPU-minutes.", "A calculation may also rest on runs that weren't added for it."]}}